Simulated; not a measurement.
{"formula": "LiScW2O8", "space_group": "C2/c", "property": "effective masses", "method": {"name": "r²SCAN without spin–orbit coupling or phonons, as the bare bands' conductivity masses, averaged over each edge's carriers at 300 K", "program": "The DFT code and BoltzTraP2 26.3.1"}, "notes": ["A carrier's mass is the harmonic mean over directions.", "The distance to the next band is the least at one k-point, among the states within 0.1 eV of the edge.", "Spin–orbit coupling on its heavy atoms can change the masses markedly.", "Coordinates of k are in the reciprocal axes of the conventional cell.", "The remaining notes are on the crystal's structure and ground state.", "In a wide-gap oxide of Ti, V, Nb, Ta, Mo or W, the gap in r²SCAN is typically 0 to 15% below the measured edge of absorption, by our tests."], "caution": "Some of these results are doubtful; see the notes after them.", "values": {"electron_mass_mₑ": 3.2, "electron_masses_by_direction_mₑ": {"at 16° from the normal to the ab plane": 2.1, "along b": 3.4, "at 16° from a": 6.0}, "electron_density_of_states_mass_mₑ": 4.2, "effective_density_of_conduction_states_at_300_K_per_cm3": 2.1e+20, "conduction_bottom_at": "near k = (0.7, 0, 0.08)", "distance_to_the_next_conduction_band_eV": 0.18, "hole_mass_mₑ": 4.4, "hole_masses_by_direction_mₑ": {"at 2° from the normal to the ab plane": 2.6, "along b": 5.8, "at 2° from a": 7.9}, "hole_density_of_states_mass_mₑ": 8.3, "effective_density_of_valence_states_at_300_K_per_cm3": 6e+20, "valence_top_at": "near k = (0.12, 0, −0.3)", "distance_to_the_next_valence_band_eV": 0.0}, "structure": {"cell": {"a": 9.531, "b": 11.596, "c": 4.923, "beta": 90.86}, "sites": [["Li", "4e", 0, 0.1492, 0.25], ["Sc", "4e", 0, 0.6633, 0.25], ["W", "8f", 0.2422, 0.0907, 0.7461], ["O", "8f", 0.1274, 0.3191, 0.0964], ["O", "8f", 0.1205, 0.1908, 0.6027], ["O", "8f", 0.1431, 0.4438, 0.5653], ["O", "8f", 0.1433, 0.0488, 0.0551]], "relaxed_in": "r²SCAN", "starting_structure": "a calculated one from the Materials Project"}, "ground_state": {"method": "r²SCAN", "program": "dft", "energy_above_hull_meV_per_atom": 0, "magnetic_order": "none"}, "notes_on_the_results": {"on_the_method": {"known_error": "We have no test on bands as narrow as its electrons' and holes', whose masses depend strongly on the functional, and whose real carriers often hop as small polarons."}}, "run_times": {"this_property": ["r²SCAN single point with band energies, 6 runs (24 atoms, 36 k-points): from 7 s (bands at 67 k-points) to 60 s (bands at 320 k-points) on 16 vCPUs, summing to 2.2 min.", "r²SCAN single point with band energies (24 atoms, 36 k-points, bands at 2 k-points): 15 s on 4 vCPUs (Intel Xeon).", "BoltzTraP2, band interpolation and Boltzmann transport (24 atoms, 10 bands, 659 irreducible k-points): 26 s on 4 vCPUs (AMD EPYC).", "Together these used 38 vCPU-minutes."]}}